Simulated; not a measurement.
{"formula": "Ag14InAl", "space_group": "Amm2", "property": "electric field gradients and quadrupole couplings", "method": {"name": "r²SCAN", "program": "dft", "known_error": "In our tests on 74 crystals, 83 quadrupole couplings of various elements lay typically 10% from the measured ones, and within 25% four times in five, though small ones can be far off."}, "notes": ["Spin–orbit coupling is left out, which can move the gradients at and beside In. In our tests it moved some heavy elements' by next to nothing, and Bi's in Bi₂Se₃ by over half."], "caution": "Some of these results are doubtful; see the notes after them.", "values": {"sites": null}, "structure": {"cell": {"a": 9.493, "b": 5.864, "c": 10.03}, "sites": [["Ag", "2a", 0, 0, 0], ["Ag", "2a", 0, 0, 0.5004], ["Ag", "4c", 0.245, 0, 0.1685], ["Ag", "4c", 0.2518, 0, 0.6701], ["Ag", "4d", 0, 0.2484, 0.7505], ["Ag", "4e", 0.5, 0.2486, 0.0881], ["Ag", "8f", 0.2502, 0.2464, 0.9188], ["In", "2b", 0.5, 0, 0.3379], ["Al", "2b", 0.5, 0, 0.838]], "relaxed_in": "r²SCAN", "starting_structure": "a calculated one from the Alexandria database"}, "ground_state": {"method": "r²SCAN", "program": "dft", "energy_above_hull_meV_per_atom": 27, "magnetic_order": "none"}, "notes_on_the_results": {"notes": ["The gradients are for atoms at rest. Vzz is the tensor's principal value of largest size, in 10²¹ V/m², and η its asymmetry. C_Q is the size of eQVzz/h, for ²⁷Al, which has spin 5/2 and Q = +146.6 mb (Stone, IAEA, INDC(NDS)-0833, 2021). A site's number counts its element's sites in the structure's order. None is given as a value, since a gradient at Al didn't settle.", "The gradient at Al didn't settle, since its Vzz of about −0.33 changes by 0.09 on a coarser mesh of k-points.", "Vzz at other sites: Ag1 −0.55, Ag2 −0.13, Ag3 +0.50, Ag4 +0.71, Ag5 +0.41 (with η = 0.82, so of unsure sign), Ag6 +1.03 (with η = 0.99, so of unsure sign), Ag7 +1.03 (with η = 0.91, so of unsure sign), In +1.47. Vzz at Ag is unsure, since it changes much with the k-points.", "At another element's site that isn't called unsure, a coarser mesh of k-points may change the gradient by up to a quarter, or by 0.04 × 10²¹ V/m² where it is small."]}, "run_times": {"this_property": ["r²SCAN single point with electric field gradients, 2 runs (16 atoms): 26 s (336 k-points) and 77 s (847 k-points) on 16 vCPUs (Intel Xeon)."]}}